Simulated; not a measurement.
{"material": "amorphous SiO₂/largely crystalline HfO₂ with an oxide layer of 50% C and 50% Ta", "family": "dipole layers between amorphous silica and largely crystalline hafnia", "design": {"dopant": "Ta", "codopant": "C", "share": 50}, "added_cations_1e14_per_cm2": {"C": 3.63, "Ta": 3.63}, "method": "Learned potentials made this structure. NEP89 quenched the two films, and PET-MAD relaxed them, and then, with every mass set to 25 u, melted the middle of the stack at 5000 K, held it at 3200 K for 4.5 ps, cooled it to 1400 K in 9 ps and then to 100 K, and relaxed it. r²SCAN at 500 eV (PAW, Γ point, dipole correction) then relaxed it for up to 12 steps, towards 0.12 eV/Å. Atoms tagged 0 stayed where the potentials put them, and those tagged 2 moved as one body. The undoped stacks' and crystalline oxides' values were calculated beforehand in the DFT code, with the same PAW files. A threshold shift is the vacuum step of a blank, which is the same stack with a layer of HfO₂, less this stack's. In trials with C alone, no chain of bonds joined the silica to the hafnia in 12 of 16 cells. The shift of such a cell is that of two separate faces with the oxide between them, and not of a bonded gate stack. About half of the carbon was free CO₂.", "check_against_measurements": "This method missed its check: for six elements, differences between mean shifts were 0.32 V off, where 0.25 was allowed and predicting no change gives 0.44. That supports a large change's direction, and not its size. The other quantities are unchecked.", "limits": "There is no silicon channel, gate metal or fixed charge, and the layer was put at the interface by hand. The potentials have no explicit long-range electrostatics. PET-MAD's energies favour large dipoles more than r²SCAN's do, so it probably exaggerates differences between layers. The slab's free faces can set its gap. The melt's height is fixed by an assumed volume for each oxide, which the added thickness mostly repeats.", "note": "This is one small glass. Its step scatters from glass to glass by 0.6 to 1.2 V, depending on the layer, so only the mean of many is a prediction. A state's shares are as the DFT code divides it among the atoms, and another division would give other shares.", "zero_of_the_shifts": "The blank only adds HfO₂ to HfO₂, which should shift nothing, yet its vacuum step lies 0.26 ± 0.05 V from that of the stack with no layer, for an unknown cause. So the zero of these shifts is unsure by about that much, and those from the blank were mostly more negative than the measured ones.", "threshold_shift_of_all_cells_V": {"mean": -0.28, "standard_error": 0.088, "cells": 122, "mean_from_the_stack_with_no_layer": -0.017}, "r2SCAN": {"vacuum_step_hafnia_less_silica_eV": -2.263, "slab_gap_eV": 4.122, "highest_filled_state_shares": {"Si": 0.03, "O": 0.96, "Hf": 0.0, "C": 0.0, "Ta": 0.01}, "lowest_empty_state_shares": {"Si": 0.0, "O": 0.39, "Hf": 0.58, "C": 0.02, "Ta": 0.0}, "threshold_shift_V": 0.397, "largest_force_left_eV_per_angstrom": 0.566, "dopants": {"C": {"effective_coordination_number": 2.47, "oxygen_bond_angstrom": 1.223, "share_of_its_oxygens_on_Si": 0.0, "share_of_its_oxygens_on_Hf": 0.5}, "Ta": {"effective_coordination_number": 5.01, "oxygen_bond_angstrom": 1.933, "share_of_its_oxygens_on_Si": 0.32, "share_of_its_oxygens_on_Hf": 0.53}}, "Si_O_Si_bridges": 45, "oxygens_on_one_Si": 6, "O_O_bonds": 0}, "structure_from_the_learned_potentials": {"cell_angstrom": [10.5, 10.5, 30.0], "elements": "Si O O O O Si O Si O O O O O O O O Si O O O O Si Si O Si Si Si Si O O O O O O O O O Si O O O Si Si O O O Si O Si Si Si Si O O Si O O O O O O O Si Si O O Si Si O Si O O O O O O O Hf O O O O O O Hf Hf Hf Hf Hf Hf Hf O O Hf Hf Hf Hf Hf Hf Hf Hf Hf Hf O O O O O Hf O O O Hf O O Hf O O O O O O O O O O O O O Hf O O Hf O O O O O Hf O O O O O O C O O O O C O O O O O Ta O O Ta C O O O O O O Ta Ta C", "tags": "00000110011001011111111110001000100000011011111001110100100101001111111022111212111212111222212111111221221221112122111222122212221122221112211211111111111111111111111111", "positions_angstrom": [[9.438, 1.567, 7.322], [3.667, 6.087, 7.481], [10.252, 8.343, 5.701], [7.912, 2.169, 7.474], [0.241, 3.894, 8.603], [0.633, 8.494, 11.94], [2.484, 2.963, 13.0], [0.986, 3.529, 7.229], [6.335, 0.138, 7.236], [7.115, 5.556, 11.236], [4.522, 9.37, 13.214], [3.45, 8.221, 9.004], [4.907, 9.695, 5.344], [1.158, 1.9, 10.919], [9.073, 8.654, 8.2], [3.837, 2.217, 10.872], [0.263, 5.671, 12.446], [6.168, 1.246, 11.765], [0.546, 5.389, 10.86], [2.26, 8.626, 11.791], [3.084, 4.746, 9.836], [6.508, 6.904, 10.646], [7.018, 1.918, 12.972], [0.029, 6.516, 17.926], [10.054, 4.88, 9.662], [6.342, 1.71, 7.591], [2.511, 9.424, 8.414], [1.383, 8.343, 5.904], [10.44, 9.71, 12.802], [2.467, 2.821, 7.352], [5.47, 8.047, 7.284], [5.261, 2.635, 6.775], [7.282, 3.44, 12.577], [9.355, 0.16, 6.541], [1.267, 4.969, 6.555], [10.402, 2.577, 6.466], [9.43, 6.233, 8.941], [3.481, 10.419, 5.756], [10.253, 1.352, 8.715], [1.625, 10.255, 9.522], [5.464, 6.572, 9.439], [2.72, 5.62, 6.234], [2.061, 3.995, 14.14], [8.917, 3.973, 10.406], [5.796, 1.649, 9.168], [7.769, 9.38, 12.519], [2.526, 1.921, 11.802], [7.583, 8.795, 5.956], [6.082, 9.27, 6.421], [5.078, 1.198, 10.56], [3.494, 9.704, 12.03], [9.202, 7.743, 9.497], [2.229, 6.995, 5.471], [9.532, 0.285, 10.795], [9.071, 9.065, 6.612], [2.196, 9.582, 5.186], [1.533, 5.27, 13.331], [1.453, 8.596, 7.51], [3.56, 4.339, 5.568], [7.738, 7.834, 10.166], [3.37, 10.364, 7.396], [10.402, 8.244, 10.48], [4.518, 7.212, 8.293], [3.714, 2.834, 6.255], [8.492, 1.21, 13.086], [9.325, 5.005, 12.784], [9.035, 10.388, 12.307], [8.166, 4.48, 11.764], [9.737, 4.846, 16.632], [0.403, 0.768, 10.028], [4.367, 10.203, 10.69], [3.457, 1.497, 5.325], [0.347, 9.773, 22.788], [3.851, 1.999, 22.996], [2.123, 3.366, 21.154], [9.094, 0.682, 20.706], [5.741, 8.342, 20.981], [7.35, 0.527, 24.377], [5.545, 3.566, 21.116], [7.346, 9.772, 22.79], [7.145, 3.367, 19.026], [5.088, 7.472, 14.916], [3.537, 6.491, 17.396], [5.598, 6.934, 24.808], [0.332, 4.294, 20.54], [3.849, 0.525, 24.375], [3.901, 10.178, 20.568], [7.555, 10.052, 20.614], [4.139, 8.234, 16.441], [2.098, 8.364, 23.272], [9.099, 3.117, 23.292], [9.097, 4.491, 24.761], [2.1, 1.677, 24.812], [6.795, 6.872, 16.131], [5.599, 8.364, 23.272], [5.567, 2.193, 18.844], [9.116, 7.513, 19.454], [7.525, 4.398, 20.614], [2.328, 0.184, 17.718], [2.079, 7.282, 18.672], [0.266, 10.12, 20.571], [7.348, 5.783, 24.387], [3.848, 5.784, 24.386], [2.111, 0.122, 21.136], [9.098, 6.932, 24.807], [5.597, 9.738, 24.739], [4.17, 5.174, 11.836], [2.096, 4.491, 24.761], [5.6, 3.115, 23.293], [5.797, 5.2, 16.445], [1.993, 5.703, 20.031], [4.294, 3.945, 18.82], [0.348, 5.783, 24.385], [7.97, 9.039, 18.988], [3.846, 4.523, 22.807], [0.349, 0.527, 24.375], [3.712, 0.949, 18.981], [1.701, 1.769, 16.783], [0.51, 8.224, 19.712], [0.347, 4.525, 22.806], [5.598, 4.492, 24.761], [7.349, 4.525, 22.806], [5.852, 8.084, 17.341], [0.349, 2.002, 22.997], [9.101, 9.736, 24.74], [2.097, 6.933, 24.805], [9.021, 8.547, 21.219], [3.849, 7.247, 22.99], [0.347, 7.246, 22.989], [9.099, 8.362, 23.272], [5.822, 0.647, 20.352], [0.12, 3.405, 18.796], [2.1, 3.116, 23.292], [9.099, 1.676, 24.814], [7.348, 7.246, 22.989], [7.35, 2.001, 22.998], [9.974, 0.256, 15.777], [9.116, 3.334, 21.217], [3.689, 4.552, 20.641], [5.601, 1.676, 24.814], [2.1, 9.738, 24.74], [3.29, 8.66, 19.486], [9.251, 5.639, 20.258], [3.844, 9.772, 22.787], [6.553, 0.962, 17.496], [9.584, 5.872, 17.316], [2.677, 0.505, 12.532], [4.764, 2.597, 16.788], [5.785, 7.632, 11.875], [3.368, 4.354, 15.064], [9.552, 9.708, 16.006], [2.152, 8.714, 17.096], [4.706, 6.421, 20.53], [0.178, 7.228, 12.798], [0.824, 3.516, 15.059], [6.888, 6.564, 20.188], [0.801, 3.371, 16.997], [9.139, 8.652, 16.251], [8.398, 6.396, 17.526], [5.684, 0.822, 15.877], [3.63, 4.959, 10.834], [2.168, 4.452, 17.366], [7.481, 7.283, 14.324], [6.487, 9.869, 15.035], [4.066, 10.35, 16.299], [6.188, 1.921, 14.372], [0.718, 0.21, 18.765], [6.31, 8.527, 13.475], [4.137, 4.431, 16.809], [5.772, 7.088, 20.535]]}, "structure_after_r2SCAN": {"cell_angstrom": [10.5, 10.5, 30.0], "elements": "Si O O O O Si O Si O O O O O O O O Si O O O O Si Si O Si Si Si Si O O O O O O O O O Si O O O Si Si O O O Si O Si Si Si Si O O Si O O O O O O O Si Si O O Si Si O Si O O O O O O O Hf O O O O O O Hf Hf Hf Hf Hf Hf Hf O O Hf Hf Hf Hf Hf Hf Hf Hf Hf Hf O O O O O Hf O O O Hf O O Hf O O O O O O O O O O O O O Hf O O Hf O O O O O Hf O O O O O O C O O O O C O O O O O Ta O O Ta C O O O O O O Ta Ta C", "tags": "00000110011001011111111110001000100000011011111001110100100101001111111022111212111212111222212111111221221221112122111222122212221122221112211211111111111111111111111111", "positions_angstrom": [[9.438, 1.567, 7.322], [3.667, 6.087, 7.481], [10.252, 8.343, 5.701], [7.912, 2.169, 7.474], [0.241, 3.894, 8.603], [0.7, 8.51, 11.919], [2.517, 3.162, 12.62], [0.986, 3.529, 7.229], [6.335, 0.138, 7.236], [7.029, 5.455, 11.197], [4.613, 9.322, 13.238], [3.45, 8.221, 9.004], [4.907, 9.695, 5.344], [1.12, 1.792, 10.935], [9.073, 8.654, 8.2], [3.82, 2.142, 10.667], [0.227, 5.699, 12.47], [6.171, 1.286, 11.741], [0.541, 5.376, 10.896], [2.322, 8.689, 11.817], [3.107, 4.798, 9.887], [6.52, 6.846, 10.599], [7.049, 1.86, 12.97], [0.123, 5.986, 17.631], [10.057, 4.878, 9.673], [6.342, 1.71, 7.591], [2.511, 9.424, 8.414], [1.383, 8.343, 5.904], [10.512, 9.75, 12.749], [2.467, 2.821, 7.352], [5.47, 8.047, 7.284], [5.261, 2.635, 6.775], [7.328, 3.412, 12.675], [9.355, 0.16, 6.541], [1.267, 4.969, 6.555], [10.402, 2.577, 6.466], [9.43, 6.233, 8.941], [3.481, 10.419, 5.756], [10.253, 1.352, 8.715], [1.623, 10.226, 9.525], [5.483, 6.54, 9.394], [2.72, 5.62, 6.234], [2.029, 3.855, 13.962], [8.928, 3.964, 10.432], [5.862, 1.635, 9.164], [7.841, 9.29, 12.494], [2.56, 1.903, 11.662], [7.583, 8.795, 5.956], [6.082, 9.27, 6.421], [5.116, 1.168, 10.517], [3.593, 9.725, 12.06], [9.233, 7.74, 9.493], [2.229, 6.995, 5.471], [9.49, 0.191, 10.719], [9.071, 9.065, 6.612], [2.196, 9.582, 5.186], [1.366, 5.233, 13.501], [1.453, 8.596, 7.51], [3.56, 4.339, 5.568], [7.781, 7.767, 10.192], [3.37, 10.364, 7.396], [10.446, 8.221, 10.475], [4.518, 7.212, 8.293], [3.714, 2.834, 6.255], [8.531, 1.162, 13.02], [9.248, 5.112, 12.763], [9.066, 10.337, 12.256], [8.135, 4.456, 11.772], [9.756, 4.33, 16.363], [0.374, 0.705, 10.001], [4.449, 10.163, 10.696], [3.457, 1.497, 5.325], [0.307, 9.064, 22.508], [3.812, 1.29, 22.716], [2.087, 2.729, 20.87], [9.027, 0.039, 20.503], [5.833, 7.663, 20.721], [7.31, -0.182, 24.096], [5.493, 2.82, 20.814], [7.306, 9.064, 22.509], [7.128, 2.808, 18.755], [5.115, 7.111, 14.679], [3.482, 5.914, 17.218], [5.558, 6.225, 24.527], [0.296, 3.618, 20.207], [3.81, -0.184, 24.095], [3.786, 9.706, 20.411], [7.491, 9.4, 20.342], [4.128, 7.723, 16.245], [2.058, 7.655, 22.992], [9.059, 2.408, 23.012], [9.057, 3.782, 24.481], [2.06, 0.968, 24.532], [6.75, 6.363, 15.856], [5.559, 7.655, 22.992], [5.483, 1.692, 18.767], [9.102, 6.921, 19.168], [7.526, 3.795, 20.336], [2.319, -0.284, 17.443], [2.075, 6.767, 18.552], [0.246, 9.581, 20.326], [7.308, 5.074, 24.106], [3.808, 5.075, 24.106], [2.019, -0.266, 20.963], [9.058, 6.224, 24.527], [5.557, 9.029, 24.459], [4.102, 5.354, 11.912], [2.056, 3.782, 24.481], [5.56, 2.407, 23.013], [5.799, 4.671, 16.178], [1.97, 5.099, 19.809], [4.287, 3.48, 18.624], [0.308, 5.074, 24.105], [7.969, 8.455, 18.702], [3.807, 3.815, 22.527], [0.309, -0.182, 24.095], [3.625, 0.448, 18.787], [1.468, 1.038, 16.322], [0.478, 7.658, 19.527], [0.308, 3.816, 22.526], [5.558, 3.783, 24.48], [7.309, 3.817, 22.526], [5.797, 7.462, 17.168], [0.309, 1.293, 22.716], [9.061, 9.027, 24.46], [2.057, 6.224, 24.525], [8.921, 7.861, 20.952], [3.809, 6.538, 22.71], [0.308, 6.538, 22.708], [9.059, 7.654, 22.992], [5.752, 0.037, 20.187], [0.054, 2.755, 18.48], [2.06, 2.407, 23.012], [9.06, 0.967, 24.534], [7.308, 6.538, 22.709], [7.311, 1.292, 22.718], [9.164, 1.127, 16.245], [9.088, 2.7, 20.929], [3.624, 3.969, 20.414], [5.562, 0.967, 24.534], [2.06, 9.03, 24.46], [3.238, 8.027, 19.576], [9.258, 5.002, 19.918], [3.804, 9.063, 22.507], [6.446, 0.459, 17.416], [9.682, 5.418, 16.954], [2.853, 0.593, 12.553], [4.644, 2.105, 16.626], [5.781, 7.602, 11.796], [3.342, 4.115, 14.889], [9.292, 10.456, 16.261], [2.215, 8.203, 17.034], [4.831, 5.716, 20.382], [0.263, 7.262, 12.808], [0.886, 3.043, 14.749], [6.946, 5.942, 19.784], [0.676, 2.698, 16.641], [9.424, 9.308, 16.25], [8.539, 6.085, 17.047], [5.634, 0.461, 15.773], [3.603, 5.071, 10.901], [2.136, 3.608, 17.116], [7.567, 7.088, 14.196], [6.585, 9.556, 15.012], [4.085, 9.82, 16.155], [6.26, 1.661, 14.374], [0.737, -0.337, 18.54], [6.411, 8.378, 13.409], [4.102, 3.983, 16.625], [5.858, 6.438, 20.262]]}, "run_times": ["melt and quench of 2 cells with the learned potential PET-MAD, 64 runs (170 atoms): 2,721 to 7,234 s each on 4 vCPUs (AMD EPYC, Intel Xeon).", "r²SCAN relaxation, 125 runs (170 atoms): 143 to 1,451 s each on 16 vCPUs (AMD EPYC, Intel Xeon).", "HSE06 single point, 4 runs (170 atoms): 526 to 774 s each on 16 vCPUs (AMD EPYC, Intel Xeon)."]}